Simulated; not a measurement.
{"formula": "SnBi3", "space_group": "R-3m", "property": "surface energy and work function", "of": {"face": "(1 1 -2 0)", "termination": "half a plane of SnBi, with 2 Bi at 2.22 Å beneath it as cut"}, "method": {"name": "r²SCAN+rVV10 on a slab", "program": "dft", "known_error": "In our r²SCAN tests, work functions were 0.2 eV too low on average and up to 0.7 (37 faces of 16 crystals), and five elements' mean surface energies within 21% of measurement; compounds' are untested."}, "notes": ["The surface stress is rough: in our test on one face of a metal, it went from 0.8 to 1.9 N/m with the mesh and the thickness.", "The cut leaves half of one plane on each side, and a face that ends in a whole plane can have very different values.", "The cut breaks 6.6 Bi–Bi (3.03 to 3.44 Å) and 6.6 Sn–Bi (3.06 to 3.41 Å) bonds per nm², for the two new faces together.", "The slab is bare and stoichiometric. A learned potential (PET-OMat) chose its cut and starting positions, from which r²SCAN+rVV10 relaxed it, with its middle held. A reconstruction may have been missed, and no other thickness was tried.", "The values leave out spin–orbit coupling."], "values": {"surface_energy_J_per_m2": 0.57, "work_function_eV": 4.25, "tensile_surface_stress_averaged_over_directions_N_per_m": 0.7, "outer_atoms_move_out_from_slab_middle_A": {"Sn": -0.87, "Bi": -0.09}}, "structure": {"cell": {"a": 8.876, "c": 11.759}, "sites": [["Sn", "6c", 0, 0, 0.2369], ["Bi", "18h", 0.1655, 0.8345, 0.5701]], "relaxed_in": "r²SCAN+rVV10", "starting_structure": "a guess, made by putting other elements into another crystal's structure, and relaxing or resizing it with learned potentials", "slab": {"atoms": 24, "thickness_A": 13.3, "surface_cell": {"a": 6.45, "b": 9.37, "gamma": 85.8}}}, "ground_state": {"method": "r²SCAN+rVV10", "program": "dft", "energy_above_hull_meV_per_atom": 62, "magnetic_order": "none"}, "notes_on_the_results": {"notes": ["Another cut of this face gives 0.56 J/m², as the mean of its two sides.", "The remaining notes are on the crystal's structure and ground state.", "Spin–orbit coupling takes the ground state's density of states at the Fermi level from 0.37 to 0.47 per eV per atom."]}, "run_times": {"this_property": ["The learned potential PET-OMat, first guess at the structure, which DFT may not use (8 atoms): 7 s on 4 vCPUs (AMD EPYC).", "The learned potential PET-OMat, screening and relaxations of candidate slabs, 3 runs (at most 112 atoms): from 52 s (1 face) to 5.6 min (12 faces) on 16 vCPUs (AMD EPYC), summing to 7.8 min.", "r²SCAN+rVV10 relaxation in a fixed cell, 5 runs (24 atoms, cell with vacuum): from 42 s (24 k-points, 9 steps) to 1.7 min (36 k-points, 11 steps) on 16 vCPUs, summing to 5.7 min.", "r²SCAN+rVV10 single point, 8 runs: from 14 s (8 atoms, 882 k-points) to 2.0 min (24 atoms, 54 k-points, cell with vacuum) on 16 vCPUs, summing to 7.3 min.", "Together these used 5.6 vCPU-hours.", "These runs were for 5 cuts of its faces together."]}}